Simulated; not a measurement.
{"formula": "Y2NiB4O10", "space_group": "P2_1/c", "property": "orbital make-up of the electronic states", "method": {"name": "r²SCAN+U (U = 2.4 eV on Ni), with Löwdin's projections of the states", "program": "our DFT code", "known_error": "In our tests on eleven compounds of Cr to Ni, VASP's U, which acts on other orbitals than our DFT code's, gave the d states 1 to 9 points more of the valence edge, in one made the lowest empty state another band's, and moved the d states' centre up by up to 0.4 eV and the anion's p down by up to 0.6 in the five where those were compared, while another choice of orbitals often changes a share by 10 to 60% of itself."}, "notes": ["Our DFT code projects the states on free atoms' orbitals, made orthogonal by Löwdin's method, and our own script averages over energy, so counts and shares are approximate.", "A shell's centre is the mean energy of the middle 80% of its filled states, over all its element's atoms, and its marks are the means around their 10% and 90% points. Its count includes its share of the bonds, so a formally empty shell has one too.", "What a shell has below the lowest energy that is counted, as in the 2s bands of N, O and F, is left out, so its count can be short.", "Energies are from the valence-band top, and states are counted down to −12 eV. A shell may have gaps between its marks, so its centre is a mean and needn't be a level. Weight in a distant band can pull a mark far out, and the centre too.", "The U lowers the filled states of the shell that it acts on and raises the empty ones, so these figures depend on its size.", "The shares of the highest filled and the lowest empty state are means over any states that are degenerate with them. Those within 0.3 eV can differ, since a flatter band nearby can outweigh that state.", "The rest of the states lies in shells that aren't named, such as most elements' outer s, or in no orbital, as between the atoms. Most metals' empty p shells aren't projected on, so their neighbours' counts and shares take in part of that weight.", "The d shell of Y is wide enough to take in part of the neighbours' states, so its weight in the filled states can be too high.", "The remaining notes are on the crystal's structure and ground state.", "In our tests on oxides of divalent Mn or Ni, the gap in r²SCAN with a U was mostly too narrow, by up to 1.8 eV.", "r²SCAN+U can choose the wrong magnetic order, or give one to a crystal that really has none."], "caution": "The crystal's structure or ground state is in some doubt; see the notes after the results.", "structure": {"cell": {"a": 4.516, "b": 7.241, "c": 9.372, "beta": 91.37}, "sites": [["Y", "4e", 0.0041, 0.1011, 0.6653], ["Ni", "2a", 0, 0, 0], ["B", "4e", 0.4639, 0.0966, 0.1601], ["B", "4e", 0.4716, 0.7363, 0.0856], ["O", "4e", 0.2236, 0.5964, 0.3344], ["O", "4e", 0.2509, 0.6095, 0.0401], ["O", "4e", 0.3222, 0.5913, 0.6423], ["O", "4e", 0.3285, 0.1714, 0.2939], ["O", "4e", 0.3326, 0.2061, 0.0362]], "relaxed_in": "r²SCAN+U (U = 2.4 eV on Ni)", "starting_structure": "a guess, made by putting other elements into another crystal's structure, and relaxing or resizing it with learned potentials"}, "values": {"filled_shells": {"Y 4d": {"electrons_per_atom": 1.1, "centre_eV": -3.38, "lower_mark_eV": -6.5, "upper_mark_eV": -1.2}, "Ni 3d": {"electrons_per_atom": 8.2, "centre_eV": -2.61, "lower_mark_eV": -5.4, "upper_mark_eV": -0.9}, "B 2p": {"electrons_per_atom": 1.0, "centre_eV": -5.81, "lower_mark_eV": -8.2, "upper_mark_eV": -3.3}, "O 2p": {"electrons_per_atom": 4.9, "centre_eV": -3.48, "lower_mark_eV": -7.2, "upper_mark_eV": -0.9}}, "shares_within_0.3_eV_of_the_valence_band_top_percent": {"O 2p": 74, "Ni 3d": 22, "Y 4d": 1, "B 2p": 1, "the rest": 2}, "shares_within_0.3_eV_of_the_conduction_band_bottom_percent": {"Ni 3d": 84, "O 2p": 11, "Y 4d": 1, "B 2p": 1, "the rest": 3}, "shares_of_the_highest_filled_state_percent": {"O 2p": 79, "Ni 3d": 18, "Y 4d": 1, "the rest": 2}, "shares_of_the_lowest_empty_state_percent": {"Ni 3d": 83, "O 2p": 10, "Y 4d": 3, "B 2p": 1, "the rest": 2}, "other_spins_edge_below_the_valence_band_top_eV": 0.4, "other_spins_edge_above_the_conduction_band_bottom_eV": 1.39, "top_and_bottom_have_opposite_spins": true}, "ground_state": {"method": "r²SCAN+U", "program": "our DFT code", "energy_above_hull_meV_per_atom": 0, "magnetic_order": "ferromagnetic", "kind_of_order_is_decided_in_this_method": false}, "notes_on_the_results": {"notes": ["The remaining notes are on the crystal's structure and ground state.", "The magnetic order is undecided, since the lowest states are too close to rank with confidence.", "The gap depends on the order: in r²SCAN+U and on the same k-points, another state, with opposed spins and no net moment, has a gap that is 0.09 eV wider."]}, "run_times": {"this_property": ["Our DFT code, r²SCAN+U single point with density of states (34 atoms, 72 k-points, 576-point k-mesh for the density of states, spin-polarised): 2.5 min on 16 vCPUs (AMD EPYC)."]}}